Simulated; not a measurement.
{"formula": "K2WO4", "space_group": "C2/m", "property": "relaxed structure and ground state", "method": {"name": "PBE+D3", "program": "dft", "in_general": "The crystal is relaxed with density functional theory in a plane-wave PAW code, using PBE+D3, with spin. That is PBE, a GGA functional, with the D3(BJ) correction for dispersion forces. DFT starts from a learned potential's guess (PET-MAD or PET-OMat) where that lies near the starting structure, and from the starting structure too where the guess goes far. A few collinear magnetic orders are tried wherever a moment survives, and the relaxation keeps the starting symmetry unless such an order lowers it. All this is at 0 K, for perfectly ordered crystals, without zero-point energy, spin–orbit coupling or a Hubbard U."}, "values": {"volume_Å3_per_atom": 18.43, "density_g_per_cm3": 4.2, "formation_energy_eV_per_atom": -2.247, "band_gap_eV": 4.65, "least_direct_gap_eV": 4.84, "magnetic_order": "none"}, "structure": {"cell": {"a": 12.392, "b": 6.119, "c": 7.554, "beta": 115.75}, "sites": [["K", "4i", 0.0082, 0, 0.2345], ["K", "4i", 0.3446, 0, 0.2525], ["W", "4i", 0.324, 0, 0.7727], ["O", "4i", 0.1663, 0, 0.614], ["O", "4i", 0.4126, 0, 0.6376], ["O", "8j", 0.1426, 0.2613, 0.0755]], "relaxed_in": "PBE+D3", "starting_structure": "a measured one from the Crystallography Open Database", "before_relaxation": {"space_group": "C2/m", "cell": {"a": 12.39, "b": 6.105, "c": 7.56, "beta": 115.96}, "sites": [["K", "4i", 0.01, 0, 0.235], ["K", "4i", 0.346, 0, 0.259], ["W", "4i", 0.3245, 0, 0.7725], ["O", "4i", 0.164, 0, 0.623], ["O", "4i", 0.416, 0, 0.649], ["O", "8j", 0.141, 0.261, 0.074]]}}, "measured": ["Measured at an unlisted temperature: a = 12.390 Å, b = 6.105 Å, c = 7.560 Å and β = 115.96° (Koster et al., Acta Crystallographica B 25, 1704, 1969; COD 2107025). The relaxed volume is 0.3% larger. In the measured cell, the relaxed fractional coordinates put every atom within 0.09 Å of its measured place."], "notes_on_the_results": {"notes": ["Relaxed K₂WO₄: space group C2/m, 14 atoms in the primitive cell, 18.43 Å³ per atom, 4.20 g/cm³", "Neighbours: K1 has 8 O at 2.68 to 3.23 Å. K2 has 8 O at 2.65 to 3.24 Å. W has 4 O (3 at 1.79 and 1 at 1.80 Å) [WO₄ tetrahedron]. O1 has 1 W at 1.80 Å and 4 K (1 at 2.68, 1 at 2.85 and 2 at 3.24 Å). O2 has 1 W at 1.79 Å and 4 K (1 at 2.65, 1 at 2.75 and 2 at 3.23 Å). O3 has 1 W at 1.79 Å and 4 K at 2.77 to 2.94 Å. The shortest K–K distance is 3.46 Å and K–W 3.52 Å.", "Formation energy: −2.247 eV per atom, from bcc K (space group Im-3m), bcc W (space group Im-3m) and O₂ molecules.", "Magnetism: no moments survive from a start with parallel spins.", "Band gap (PBE+D3): 4.65 eV, indirect, from the zone-boundary point k = (1, 0, −0.5) to Γ. The least direct gap is 4.84 eV, at Γ. Here k is in the reciprocal axes of the conventional cell."]}, "run_times": {"this_calculation": ["PBE+D3 single point, 2 runs (14 atoms): 8 s (36 k-points, spin-polarised) and 13 s (180 k-points) on 4 vCPUs (AMD EPYC).", "PBE+D3 relaxation (14 atoms, 36 k-points, 5 steps): 8 s on 4 vCPUs (AMD EPYC).", "PBE+D3 single point with band energies, 2 runs (14 atoms, 36 k-points): 5 s (bands at 10 k-points) and 10 s (bands at 89 k-points) on 4 vCPUs (AMD EPYC).", "s-dftd3, D3 dispersion energies at several volumes (14 atoms): 1 s on 4 vCPUs (AMD EPYC).", "Together these used 3.0 vCPU-minutes."]}}